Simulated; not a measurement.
{"formula": "Cs3Cu2O4", "space_group": "Cmcm", "property": "altermagnetism and spin splitting", "method": {"name": "r²SCAN", "program": "dft", "known_error": "Its classing of a given order agreed with a second analysis for all 137 antiferromagnets in our tests, so it is as sure as the calculated order and structure."}, "notes": ["These values belong to the calculated collinear order, which may well not be the real one, and another order would have others.", "The remaining notes are on the crystal's structure and ground state.", "r²SCAN binds monovalent Cu in oxides too weakly against divalent Cu and the metal, by about 0.1 eV for each Cu atom in our test against measurement. So it makes Cu₂O unstable against CuO and Cu, though the real one is stable.", "r²SCAN can choose the wrong magnetic order, or give one to a crystal that really has none."], "caution": "The crystal's structure or ground state is in some doubt; see the notes after the results.", "values": {"is_altermagnet": false, "largest_spin_moment_within_a_sphere_μB": 0.57}, "structure": {"cell": {"a": 6.448, "b": 10.194, "c": 11.111}, "sites": [["Cs", "4c", 0, 0.3047, 0.25], ["Cs", "8f", 0, 0.3414, 0.577], ["Cu", "4a", 0, 0, 0], ["Cu", "4c", 0, 0.9519, 0.25], ["O", "16h", 0.1924, 0.0481, 0.6149]], "relaxed_in": "r²SCAN", "starting_structure": "a guess, made by putting other elements into another crystal's structure, and relaxing or resizing it with learned potentials"}, "ground_state": {"method": "r²SCAN", "program": "dft", "energy_above_hull_meV_per_atom": 9, "magnetic_order": "antiferromagnetic"}, "notes_on_the_results": {"notes": ["In the calculated order, spins are opposed in all of the Cu2–Cu2 pairs at 5.64 Å and in none at 6.03 Å. An element's sites are numbered as they come in the structure. The real crystal's pattern can be another.", "It isn't an altermagnet, since an inversion takes one spin's atoms to the other's, which makes the two spins' bands the same at every k-point. None of the orders that were searched is one.", "The remaining notes are on the crystal's structure and ground state.", "Learned potentials relaxed some other structures of this formula and put them higher, and DFT didn't calculate them, so one may still be lower.", "Without a U, the gap in r²SCAN of a compound with moments on an open d shell can be several times too narrow."]}}